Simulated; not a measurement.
{"material": "amorphous SiO₂/largely crystalline HfO₂ with an oxide layer of 50% Be and 50% Ce", "family": "dipole layers between amorphous silica and largely crystalline hafnia", "design": {"dopant": "Be", "codopant": "Ce", "share": 50}, "added_cations_1e14_per_cm2": {"Be": 3.63, "Ce": 3.63}, "method": "Learned potentials made this structure. NEP89 quenched the two films, and PET-MAD relaxed them, and then, with every mass set to 25 u, melted the middle of the stack at 5000 K, held it at 3200 K for 4.5 ps, cooled it to 1400 K in 9 ps and then to 100 K, and relaxed it. r²SCAN at 500 eV (PAW, Γ point, dipole correction) then relaxed it for up to 12 steps, towards 0.12 eV/Å. Atoms tagged 0 stayed where the potentials put them, and those tagged 2 moved as one body. The undoped stacks' and crystalline oxides' values were calculated beforehand in the DFT code, with the same PAW files. A threshold shift is the vacuum step of a blank, which is the same stack with a layer of HfO₂, less this stack's.", "check_against_measurements": "This method missed its check: for six elements, differences between mean shifts were 0.32 V off, where 0.25 was allowed and predicting no change gives 0.44. That supports a large change's direction, and not its size. The other quantities are unchecked. No measured shift was compared for Be. No measured shift was compared for Ce.", "limits": "There is no silicon channel, gate metal or fixed charge, and the layer was put at the interface by hand. The potentials have no explicit long-range electrostatics. PET-MAD's energies favour large dipoles more than r²SCAN's do, so it probably exaggerates differences between layers. The slab's free faces can set its gap. The melt's height is fixed by an assumed volume for each oxide, which the added thickness mostly repeats.", "note": "This is one small glass. Its step scatters from glass to glass by 0.6 to 1.2 V, depending on the layer, so only the mean of many is a prediction. A state's shares are as the DFT code divides it among the atoms, and another division would give other shares.", "zero_of_the_shifts": "The blank only adds HfO₂ to HfO₂, which should shift nothing, yet its vacuum step lies 0.26 ± 0.05 V from that of the stack with no layer, for an unknown cause. So the zero of these shifts is unsure by about that much, and those from the blank were mostly more negative than the measured ones.", "threshold_shift_of_all_cells_V": {"mean": -0.338, "standard_error": 0.061, "cells": 125, "mean_from_the_stack_with_no_layer": -0.088}, "r2SCAN": {"vacuum_step_hafnia_less_silica_eV": -1.444, "slab_gap_eV": 1.129, "highest_filled_state_shares": {"O": 0.95, "Si": 0.0, "Hf": 0.05, "Ce": 0.0, "Be": 0.0}, "lowest_empty_state_shares": {"O": 0.05, "Si": 0.0, "Hf": 0.0, "Ce": 0.95, "Be": 0.0}, "threshold_shift_V": 0.528, "largest_force_left_eV_per_angstrom": 0.055, "dopants": {"Be": {"effective_coordination_number": 3.2, "oxygen_bond_angstrom": 1.581, "share_of_its_oxygens_on_Si": 0.36, "share_of_its_oxygens_on_Hf": 0.73}, "Ce": {"effective_coordination_number": 5.11, "oxygen_bond_angstrom": 2.237, "share_of_its_oxygens_on_Si": 0.35, "share_of_its_oxygens_on_Hf": 0.71}}, "Si_O_Si_bridges": 41, "oxygens_on_one_Si": 14, "O_O_bonds": 0}, "structure_from_the_learned_potentials": {"cell_angstrom": [10.5, 10.5, 29.0], "elements": "O O O O O O O O O O Si O O Si O Si O Si Si Si O O Si O Si Si O O O O O O O O O Si Si Si Si O O O O Si Si Si Si O O O O O O Si O Si Si Si O Si Si O O O Si O O O O O O O O O Hf O O Hf O O O O Hf Hf O Hf Hf O O O O O O O Hf Hf Hf O O O Hf O O O O Hf O O O O O Hf Hf O O O O Hf O O O Hf Hf O O Hf Hf O O O Hf O Hf O O Hf Hf O Hf O Hf O O O O O O O O Ce Be Ce Be Ce O Be O O O O O Ce O Be", "tags": "11111101011001100110110011000111111010000000110010101101010001010100000021221212222211112112111112211221111222121222221121212211222221111121221111111111111111111111", "positions_angstrom": [[0.389, 2.649, 11.422], [2.734, 6.819, 12.794], [6.992, 0.515, 13.214], [1.191, 0.218, 10.142], [9.599, 4.887, 11.532], [8.697, 2.449, 12.702], [4.453, 9.65, 6.955], [2.644, 3.343, 15.265], [8.537, 1.467, 6.506], [8.538, 7.118, 10.757], [1.808, 3.01, 10.725], [7.376, 3.233, 5.193], [0.946, 4.693, 7.195], [6.671, 1.277, 18.884], [5.769, 0.14, 10.783], [6.876, 3.673, 9.116], [5.668, 2.308, 6.718], [4.932, 9.433, 11.436], [2.203, 0.291, 11.359], [7.638, 4.477, 6.234], [7.493, 4.718, 10.15], [6.965, 2.122, 9.604], [7.037, 1.801, 5.978], [3.736, 7.984, 9.014], [8.37, 1.214, 13.678], [10.218, 10.23, 9.719], [4.227, 7.091, 6.607], [0.634, 2.072, 6.786], [2.06, 8.692, 7.088], [0.863, 8.724, 14.593], [9.168, 9.87, 10.848], [2.294, 4.434, 11.344], [8.127, 1.618, 15.23], [3.367, 9.703, 11.18], [0.001, 3.948, 13.808], [10.15, 5.696, 7.218], [5.706, 10.476, 14.039], [1.544, 3.213, 7.524], [5.978, 0.838, 9.365], [6.539, 0.26, 5.601], [0.088, 8.867, 8.92], [5.784, 6.479, 8.583], [7.687, 3.846, 7.732], [4.573, 2.698, 7.844], [3.362, 5.491, 12.033], [4.836, 7.056, 9.779], [0.469, 8.68, 7.338], [9.09, 5.178, 6.093], [4.214, 5.909, 10.708], [5.279, 3.87, 8.758], [5.54, 8.081, 10.812], [10.352, 9.984, 6.563], [2.788, 1.816, 11.281], [0.182, 9.5, 13.361], [9.738, 0.863, 8.693], [9.912, 3.487, 12.362], [5.798, 6.813, 6.976], [8.826, 5.661, 10.227], [4.536, 1.378, 8.8], [9.944, 0.983, 7.092], [3.575, 8.362, 7.425], [4.217, 4.797, 13.216], [6.461, 5.6, 6.147], [1.463, 7.695, 17.614], [6.073, 9.755, 6.818], [5.744, 1.77, 17.636], [9.519, 5.755, 8.712], [6.605, 8.215, 6.666], [3.15, 3.108, 7.183], [6.627, 10.364, 8.233], [1.504, 2.949, 9.112], [10.481, 7.232, 6.821], [4.697, 1.393, 21.99], [9.956, 5.26, 20.112], [1.195, 8.114, 23.379], [1.192, 9.368, 21.796], [3.048, 10.473, 20.117], [6.443, 5.529, 22.279], [2.985, 9.241, 16.004], [1.197, 6.642, 21.992], [6.443, 4.155, 23.749], [8.191, 9.37, 21.796], [9.944, 5.531, 22.279], [4.696, 2.862, 23.381], [4.746, 7.053, 18.371], [0.868, 3.933, 15.764], [10.351, 1.204, 18.218], [3.598, 6.326, 15.905], [8.194, 6.645, 21.989], [0.02, 2.361, 16.578], [3.372, 1.542, 17.619], [1.197, 4.116, 21.799], [6.606, 5.426, 20.18], [6.548, 8.127, 20.066], [4.159, 4.521, 15.188], [1.249, 8.968, 19.739], [4.596, 8.905, 19.741], [2.946, 1.715, 23.807], [2.944, 4.156, 23.758], [1.491, 2.062, 19.22], [1.013, 3.964, 19.65], [9.94, 1.716, 23.806], [2.946, 6.966, 23.807], [5.902, 3.771, 15.609], [9.97, 9.98, 17.023], [4.336, 0.177, 16.505], [9.989, 0.038, 20.077], [6.444, 9.406, 23.754], [8.195, 1.398, 21.981], [4.694, 6.644, 21.988], [1.215, 4.872, 17.74], [9.942, 0.28, 22.28], [3.068, 5.961, 18.16], [6.443, 6.964, 23.806], [9.944, 6.966, 23.805], [4.7, 9.369, 21.794], [4.691, 4.117, 21.798], [2.944, 0.28, 22.279], [2.857, 7.836, 19.797], [9.652, 2.915, 19.09], [1.193, 1.393, 21.996], [8.278, 9.303, 19.663], [4.696, 8.114, 23.379], [9.018, 7.626, 15.626], [2.945, 9.407, 23.748], [8.194, 2.864, 23.375], [6.603, 6.685, 18.678], [8.036, 0.512, 18.273], [8.194, 4.122, 21.793], [6.449, 1.713, 23.804], [8.193, 8.114, 23.38], [9.943, 4.158, 23.75], [6.447, 0.277, 22.278], [9.951, 8.025, 19.546], [7.936, 8.124, 17.952], [2.451, 7.485, 14.665], [8.177, 4.143, 19.723], [4.063, 4.258, 17.569], [1.194, 2.866, 23.383], [5.04, 9.672, 18.026], [2.945, 5.528, 22.284], [9.939, 9.407, 23.752], [6.948, 2.638, 19.654], [7.893, 5.228, 17.946], [5.064, 9.366, 13.05], [6.126, 9.7, 15.439], [2.657, 5.153, 19.951], [9.631, 5.081, 16.084], [1.573, 10.247, 18.151], [9.589, 6.285, 13.987], [4.393, 2.734, 17.713], [7.871, 3.775, 15.856], [9.117, 8.405, 11.282], [8.256, 9.662, 16.116], [1.136, 6.069, 15.032], [2.561, 0.938, 18.864], [9.96, 8.247, 12.597], [4.655, 1.014, 14.656], [7.917, 5.162, 14.179], [6.384, 0.158, 20.078], [9.483, 0.01, 13.872], [9.932, 6.73, 17.559], [1.341, 10.401, 12.682], [1.827, 9.135, 17.03]]}, "structure_after_r2SCAN": {"cell_angstrom": [10.5, 10.5, 29.0], "elements": "O O O O O O O O O O Si O O Si O Si O Si Si Si O O Si O Si Si O O O O O O O O O Si Si Si Si O O O O Si Si Si Si O O O O O O Si O Si Si Si O Si Si O O O Si O O O O O O O O O Hf O O Hf O O O O Hf Hf O Hf Hf O O O O O O O Hf Hf Hf O O O Hf O O O O Hf O O O O O Hf Hf O O O O Hf O O O Hf Hf O O Hf Hf O O O Hf O Hf O O Hf Hf O Hf O Hf O O O O O O O O Ce Be Ce Be Ce O Be O O O O O Ce O Be", "tags": "11111101011001100110110011000111111010000000110010101101010001010100000021221212222211112112111112211221111222121222221121212211222221111121221111111111111111111111", "positions_angstrom": [[0.426, 2.617, 11.405], [2.779, 6.835, 12.731], [7.137, 0.438, 13.125], [1.267, 0.215, 10.074], [9.643, 4.881, 11.483], [8.731, 2.487, 12.682], [4.453, 9.65, 6.955], [2.778, 3.368, 15.16], [8.537, 1.467, 6.506], [8.595, 7.124, 10.793], [1.839, 3.016, 10.709], [7.376, 3.233, 5.193], [0.946, 4.693, 7.195], [6.887, 1.345, 18.748], [5.818, 0.117, 10.778], [6.876, 3.673, 9.116], [5.668, 2.308, 6.718], [4.984, 9.405, 11.416], [2.281, 0.316, 11.289], [7.638, 4.477, 6.234], [7.494, 4.734, 10.147], [6.966, 2.124, 9.607], [7.037, 1.801, 5.978], [3.736, 7.984, 9.014], [8.466, 1.202, 13.609], [10.269, 10.247, 9.706], [4.227, 7.091, 6.607], [0.634, 2.072, 6.786], [2.06, 8.692, 7.088], [1.017, 8.774, 14.536], [9.244, 9.9, 10.862], [2.278, 4.443, 11.356], [8.211, 1.596, 15.159], [3.428, 9.704, 11.167], [0.076, 3.973, 13.741], [10.15, 5.696, 7.218], [5.849, 10.44, 13.964], [1.544, 3.213, 7.524], [5.978, 0.838, 9.365], [6.539, 0.26, 5.601], [0.088, 8.867, 8.92], [5.784, 6.479, 8.583], [7.687, 3.846, 7.732], [4.573, 2.698, 7.844], [3.387, 5.492, 11.984], [4.831, 7.047, 9.76], [0.469, 8.68, 7.338], [9.09, 5.178, 6.093], [4.201, 5.875, 10.639], [5.279, 3.87, 8.758], [5.558, 8.039, 10.804], [10.352, 9.984, 6.563], [2.851, 1.842, 11.232], [0.317, 9.534, 13.308], [9.738, 0.863, 8.693], [9.96, 3.495, 12.314], [5.798, 6.813, 6.976], [8.831, 5.671, 10.215], [4.536, 1.378, 8.8], [9.944, 0.983, 7.092], [3.575, 8.362, 7.425], [4.299, 4.816, 13.128], [6.461, 5.6, 6.147], [1.65, 7.729, 17.473], [6.073, 9.755, 6.818], [5.964, 1.812, 17.493], [9.519, 5.755, 8.712], [6.605, 8.215, 6.666], [3.15, 3.108, 7.183], [6.627, 10.364, 8.233], [1.504, 2.949, 9.112], [10.481, 7.232, 6.821], [4.912, 1.481, 21.857], [10.166, 5.343, 19.959], [1.41, 8.202, 23.246], [1.407, 9.456, 21.663], [3.25, 10.549, 19.98], [6.659, 5.618, 22.146], [3.166, 9.256, 15.899], [1.412, 6.73, 21.858], [6.658, 4.243, 23.616], [8.406, 9.458, 21.663], [10.159, 5.619, 22.146], [4.912, 2.95, 23.248], [4.926, 7.089, 18.258], [1.01, 3.968, 15.665], [10.551, 1.267, 18.104], [3.744, 6.323, 15.783], [8.409, 6.733, 21.856], [0.122, 2.395, 16.433], [3.587, 1.594, 17.514], [1.413, 4.205, 21.666], [6.82, 5.503, 20.059], [6.751, 8.197, 19.946], [4.314, 4.509, 15.084], [1.448, 9.04, 19.623], [4.78, 8.96, 19.638], [3.161, 1.803, 23.674], [3.159, 4.244, 23.624], [1.687, 2.122, 19.082], [1.215, 4.029, 19.528], [10.155, 1.804, 23.673], [3.161, 7.054, 23.674], [6.073, 3.738, 15.434], [10.163, 9.979, 16.944], [4.503, 0.192, 16.41], [10.196, 0.11, 19.942], [6.659, 9.494, 23.622], [8.41, 1.486, 21.848], [4.91, 6.733, 21.855], [1.396, 4.91, 17.597], [10.157, 0.368, 22.147], [3.266, 5.99, 18.003], [6.658, 7.052, 23.673], [10.159, 7.054, 23.672], [4.916, 9.457, 21.661], [4.907, 4.206, 21.665], [3.159, 0.368, 22.146], [3.044, 7.908, 19.698], [9.854, 2.988, 18.952], [1.409, 1.481, 21.863], [8.481, 9.364, 19.538], [4.911, 8.202, 23.246], [9.195, 7.66, 15.524], [3.16, 9.495, 23.615], [8.41, 2.952, 23.242], [6.784, 6.757, 18.568], [8.246, 0.574, 18.144], [8.41, 4.21, 21.66], [6.664, 1.801, 23.671], [8.409, 8.203, 23.247], [10.158, 4.246, 23.618], [6.662, 0.366, 22.146], [10.15, 8.095, 19.406], [8.134, 8.177, 17.832], [2.588, 7.512, 14.604], [8.387, 4.223, 19.597], [4.284, 4.284, 17.416], [1.41, 2.954, 23.25], [5.239, 9.704, 17.919], [3.16, 5.616, 22.151], [10.154, 9.495, 23.618], [7.166, 2.721, 19.487], [8.073, 5.304, 17.82], [5.158, 9.316, 13.026], [6.298, 9.69, 15.367], [2.865, 5.201, 19.792], [9.764, 5.109, 15.993], [1.781, 10.308, 18.014], [9.732, 6.326, 13.859], [4.622, 2.765, 17.585], [8.033, 3.806, 15.732], [9.205, 8.425, 11.256], [8.436, 9.722, 16.029], [1.231, 6.114, 14.964], [2.759, 1.0, 18.737], [10.102, 8.278, 12.541], [4.82, 1.01, 14.556], [8.038, 5.232, 14.101], [6.599, 0.24, 19.945], [9.616, 0.038, 13.82], [10.107, 6.791, 17.417], [1.429, 10.467, 12.625], [1.988, 9.184, 16.907]]}, "run_times": ["melt and quench of 2 cells with the learned potential PET-MAD, 64 runs (164 atoms): 2,115 to 5,025 s each on 4 vCPUs (AMD EPYC, Intel Xeon).", "r²SCAN relaxation, 128 runs (164 atoms): 393 to 2,494 s each on 16 vCPUs (AMD EPYC, Intel Xeon).", "HSE06 single point, 4 runs (164 atoms): 397 to 763 s each on 16 vCPUs (AMD EPYC)."]}